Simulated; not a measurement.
{"formula": "BaIr2Ga2B", "space_group": "P4/mmm", "property": "Mössbauer parameters", "of": {"nucleus": "193Ir"}, "method": {"name": "r²SCAN", "program": "dft", "known_error": "These runs use's own PAW data, which differ from the ground state's."}, "notes": ["Spin–orbit coupling is left out, which can move the gradients at and beside Ir. In our tests it moved some heavy elements' by next to nothing, and Bi's in Bi₂Se₃ by over half."], "values": {"sites": {"Ir": {"isomer_shift_mm_per_s": -0.33, "quadrupole_splitting_mm_per_s": 3.22, "Vzz_1e21_V_per_m2": 20.8, "asymmetry": 0.16, "Vzz_axis": "at right angles to c"}}}, "structure": {"cell": {"a": 4.175, "c": 6.298}, "sites": [["Ba", "1a", 0, 0, 0], ["Ir", "2e", 0, 0.5, 0.5], ["Ga", "2h", 0.5, 0.5, 0.2479], ["B", "1b", 0, 0, 0.5]], "relaxed_in": "r²SCAN", "starting_structure": "a calculated one from the Alexandria database"}, "ground_state": {"method": "r²SCAN", "program": "dft", "energy_above_hull_meV_per_atom": 82, "magnetic_order": "none"}, "notes_on_the_results": {"notes": ["The parameters are for atoms at rest. Velocities are for the γ ray of 73 keV. The splitting has the sign of eQVzz, for the ground level's tabulated quadrupole moment Q of +751 mb (Stone, IAEA, INDC(NDS)-0833, 2021).", "By Löwdin's projections in the DFT code, Ir's d orbitals hold 7.92 electrons, and dxy + dx²−y² − (dxz + dyz)/2 − dz² is +0.03, with z along the axis of Vzz. These counts move charge from anions to cations, so they compare only between sites with like neighbours, and to about 0.03 electron. A positive imbalance makes Vzz more positive, but uneven p orbitals, which aren't counted, often outweigh it.", "The isomer shift is against Ir metal, from the density at the nucleus by a straight line that is fitted to the measured shifts of 7 sites. So few sites make the known error itself unsure, and five of them are complex ions, which we calculated in salts of our own choice."]}, "run_times": {"this_property": ["r²SCAN single point with electric field gradients (6 atoms, 3,528 k-points): 44 s on 4 vCPUs (Intel Xeon).", "r²SCAN single point with electric field gradients on a coarser k-mesh as a check (6 atoms, 1,690 k-points): 27 s on 4 vCPUs (Intel Xeon).", "r²SCAN single point (6 atoms, 810 k-points): 27 s on 4 vCPUs (Intel Xeon).", "Together these used 6.5 vCPU-minutes."]}}